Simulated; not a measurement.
{"formula": "Ca6ZrS8", "space_group": "Fm-3m", "property": "band gap", "method": {"name": "HSE06, without phonons or spin–orbit coupling, but for the values that name the coupling", "program": "dft", "known_error": "In our tests on 150 semiconductors to which it gave 1 to 4 eV, HSE06 missed the measured gap by 0.3 eV on average, and was up to about 1 eV too narrow in ionic ones."}, "structure": {"cell": {"a": 11.311}, "sites": [["Ca", "24d", 0, 0.25, 0.25], ["Zr", "4a", 0, 0, 0], ["S", "8c", 0.25, 0.25, 0.25], ["S", "24e", 0.2299, 0, 0]], "relaxed_in": "r²SCAN", "starting_structure": "a calculated one, made by putting other elements into a structure from the Materials Project or the Crystallography Open Database and relaxing it with the learned potential PET-OMat"}, "values": {"band_gap_eV": 3.08, "gap_type": "direct", "valence_top_at": "Γ", "conduction_bottom_at": "Γ", "least_direct_gap_eV": 3.08, "band_gap_with_spin_orbit_eV": 3.04}, "ground_state": {"method": "r²SCAN", "program": "dft", "energy_above_hull_meV_per_atom": 0, "band_gap_eV": 2.47, "magnetic_order": "none"}, "notes_on_the_results": {"notes": ["The gap with spin–orbit coupling is HSE06's, less the 0.04 eV that the coupling takes from the gap in r²SCAN on this structure."]}, "run_times": {"this_property": ["HSE06 single point with band energies (15 atoms, 3×3×3 k-mesh, bands at 3 k-points): 21 s on 16 vCPUs (AMD EPYC).", "r²SCAN+SOC single point with band energies (15 atoms, 3×3×3 k-mesh, with a search for the band edges over many further k-points): 15 s on 16 vCPUs (AMD EPYC).", "Together these used 9.6 vCPU-minutes.", "Of these, the runs added for a study of the band edges with spin–orbit coupling (methods run: r²SCAN+SOC) used 4.0 vCPU-minutes.", "A calculation may also rest on runs that weren't added for it."]}}